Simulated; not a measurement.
{"material": "amorphous Hf₀.₇Al₀.₃O₁.₃₅N₀.₃₄ on Si", "family": "amorphous insulators on silicon, germanium and other cubic channels", "design": {"channel": "Si", "host": "Hf", "guest": "Al", "share": 0.3, "nitrogen": 0.2}, "what": "one cell of amorphous Hf₀.₇Al₀.₃O₁.₃₅N₀.₃₄", "formula": "Al12Hf28N14O53", "method": "Quenched from the melt with the learned potential PET-MAD, which also gave the vibrations, and relaxed with its cell in r²SCAN (our DFT code). The gap with vibrations is from one snapshot, so its difference from the gap at rest is noisy. A gap is at Γ. It passes over one filled level for every 20 anions, and up to as many empty ones that are spread over fewer than ten atoms. The optical permittivity is from r²SCAN in VASP.", "check_against_measurements": {"summary": "This method failed its check, against internal photoemission from one group on 12 channels and photoemission from seven groups on silicon. Between channels, a change in the insulator's conduction edge over the channel's valence edge was 0.68 eV off (root mean square), where 0.5 was allowed and predicting no change gives 0.70. A change of insulator was 0.69 eV off for electrons, against 0.64, and 0.87 for holes, against 0.92. Without silica, both were about twice as far off as predicting no change. Against internal photoemission, the conduction edges of insulators other than silica lay 0.5 eV too low on silicon, on average, and 0.5 eV too high on germanium. Barriers for holes were 0.7 eV too high on average, and Al₂O₃'s and HfO₂'s on silicon 0.9 to 2.3 eV too high. Nine of the alloy channels weren't compared, SiGe among them. The channel's gap, which the barrier for electrons subtracts, is unchecked, as are the density, the permittivity and the bonds.", "properties": {}}, "caveats": ["By our own rule, a cell is partly crystallised if its cations' strongest Bragg peak is over half a perfect crystal's. Glassy ones have 0.15 to 0.4 of it, and some lie between.", "The hybrid's gaps of these glasses can miss those of real films by about 2 eV either way. Silica's is 9.9 eV against a measured 8.9 (Afanas'ev and Stesmans, 2000)."], "quench_ps": 13.8, "partly_crystallised": false, "density_g_cm3": 7.861, "optical_permittivity_zz": 4.333, "gap_ev": {"r2scan": 3.605, "hse06": 4.469, "dielectric_dependent_pbe0": 5.056, "dielectric_dependent_pbe0_with_vibrations": 4.398}, "cations": {"Al": {"anions_around": 4.583, "median_bond_angstrom": 1.837}, "Hf": {"anions_around": 6.214, "median_bond_angstrom": 2.14}}, "largest_force_left_ev_angstrom": 0.033, "structure_from_learned_potential": {"lattice_angstrom": [[11.034, 0.0, 0.0], [0.0, 11.034, 0.0], [0.0, 0.0, 11.034]], "sites_fractional": [["Hf", 0.9184, 0.3655, 0.9949], ["Hf", 0.9092, 0.4172, 0.6295], ["Al", 0.5626, 0.0411, 0.1608], ["Hf", 0.0852, 0.9432, 0.8414], ["O", 0.5679, 0.0294, 0.5273], ["Hf", 0.2235, 0.531, 0.5973], ["Hf", 0.303, 0.8016, 0.1824], ["Hf", 0.164, 0.2958, 0.3084], ["N", 0.8081, 0.7561, 0.5397], ["O", 0.5899, 0.2629, 0.5194], ["O", 0.4485, 0.0941, 0.0597], ["Hf", 0.2798, 0.8042, 0.607], ["O", 0.1287, 0.9448, 0.6323], ["Hf", 0.4814, 0.5362, 0.0495], ["N", 0.2257, 0.4538, 0.4123], ["O", 0.7593, 0.0957, 0.4021], ["O", 0.5477, 0.5078, 0.4009], ["O", 0.2644, 0.2908, 0.9352], ["O", 0.7613, 0.8377, 0.3186], ["Hf", 0.5817, 0.7758, 0.2592], ["O", 0.93, 0.3419, 0.8042], ["Al", 0.65, 0.6759, 0.8873], ["N", 0.6204, 0.5575, 0.7107], ["N", 0.7876, 0.7501, 0.9696], ["O", 0.0017, 0.1057, 0.8081], ["Hf", 0.2329, 0.0959, 0.5845], ["Hf", 0.9356, 0.6939, 0.8709], ["Hf", 0.8278, 0.165, 0.8112], ["O", 0.3332, 0.9567, 0.5059], ["Al", 0.6957, 0.2727, 0.1232], ["Al", 0.8494, 0.7192, 0.3795], ["O", 0.1071, 0.7601, 0.9016], ["O", 0.7343, 0.0396, 0.6853], ["N", 0.7667, 0.2658, 0.9605], ["O", 0.6763, 0.7833, 0.7594], ["O", 0.672, 0.6157, 0.2253], ["Al", 0.1313, 0.1976, 0.8824], ["O", 0.0085, 0.7677, 0.3853], ["O", 0.9219, 0.7652, 0.148], ["Hf", 0.7262, 0.931, 0.4859], ["Al", 0.7393, 0.6664, 0.6607], ["O", 0.5261, 0.9918, 0.8012], ["O", 0.2774, 0.8987, 0.7863], ["O", 0.1276, 0.708, 0.5908], ["Al", 0.678, 0.9368, 0.7995], ["Al", 0.466, 0.9667, 0.4143], ["O", 0.3387, 0.6847, 0.4746], ["Hf", 0.8158, 0.9266, 0.0778], ["O", 0.1441, 0.1762, 0.456], ["N", 0.8839, 0.5731, 0.3089], ["Hf", 0.9849, 0.8256, 0.5791], ["O", 0.7658, 0.0071, 0.9128], ["O", 0.6759, 0.2984, 0.2896], ["O", 0.9447, 0.8465, 0.7576], ["O", 0.2439, 0.188, 0.1878], ["Hf", 0.7294, 0.4691, 0.3283], ["Hf", 0.3778, 0.9955, 0.9172], ["O", 0.8725, 0.596, 0.7303], ["O", 0.4402, 0.4535, 0.8717], ["O", 0.8079, 0.4112, 0.1455], ["N", 0.1972, 0.6543, 0.2459], ["O", 0.9228, 0.9733, 0.4978], ["O", 0.0894, 0.4405, 0.2016], ["Hf", 0.0684, 0.5648, 0.351], ["O", 0.0294, 0.5064, 0.533], ["Hf", 0.5758, 0.4385, 0.5669], ["Al", 0.2086, 0.5276, 0.1353], ["N", 0.35, 0.8511, 0.0139], ["O", 0.9354, 0.9872, 0.2253], ["O", 0.487, 0.6753, 0.9033], ["O", 0.5193, 0.0917, 0.3107], ["O", 0.4909, 0.2334, 0.8235], ["Hf", 0.8156, 0.6091, 0.1065], ["O", 0.0402, 0.2334, 0.0119], ["Al", 0.4579, 0.5698, 0.7554], ["Al", 0.0188, 0.8479, 0.2434], ["O", 0.9528, 0.5481, 0.9878], ["Hf", 0.0745, 0.0851, 0.1346], ["N", 0.4029, 0.4506, 0.6291], ["Hf", 0.3361, 0.3229, 0.7558], ["O", 0.1982, 0.0596, 0.9517], ["N", 0.0086, 0.2095, 0.2632], ["N", 0.6654, 0.5358, 0.9788], ["O", 0.6233, 0.8935, 0.1266], ["Hf", 0.2903, 0.7237, 0.8924], ["O", 0.3371, 0.4286, 0.1724], ["O", 0.5676, 0.8348, 0.4326], ["Hf", 0.3739, 0.2657, 0.0749], ["O", 0.2766, 0.5819, 0.0038], ["O", 0.3879, 0.1838, 0.618], ["O", 0.1568, 0.9205, 0.2059], ["N", 0.4438, 0.6598, 0.1957], ["Hf", 0.5648, 0.1479, 0.671], ["O", 0.7646, 0.4625, 0.5143], ["N", 0.545, 0.3412, 0.0658], ["Al", 0.6267, 0.1822, 0.3876], ["O", 0.4235, 0.8956, 0.272], ["O", 0.698, 0.2793, 0.7272], ["Hf", 0.3683, 0.5638, 0.347], ["O", 0.7041, 0.1091, 0.1378], ["O", 0.9868, 0.968, 0.0038], ["N", 0.3262, 0.6648, 0.7192], ["Hf", 0.6212, 0.3685, 0.8854], ["O", 0.1793, 0.4247, 0.7282], ["O", 0.2036, 0.1841, 0.7404], ["Hf", 0.9381, 0.1389, 0.4162], ["O", 0.9181, 0.2589, 0.547]]}, "structure_after_r2scan": {"lattice_angstrom": [[11.02, -0.071, -0.041], [-0.071, 11.128, -0.213], [-0.041, -0.213, 10.97]], "sites_fractional": [["Hf", 0.9388, 0.3688, 0.0188], ["Hf", 0.9074, 0.4123, 0.6437], ["Al", 0.5581, 0.0424, 0.1635], ["Hf", 0.0854, 0.936, 0.8376], ["O", 0.568, 0.0275, 0.533], ["Hf", 0.2256, 0.5143, 0.606], ["Hf", 0.3022, 0.796, 0.1804], ["Hf", 0.1491, 0.3055, 0.2992], ["N", 0.806, 0.7564, 0.5258], ["O", 0.5931, 0.2629, 0.5257], ["O", 0.4447, 0.0953, 0.0636], ["Hf", 0.2786, 0.7983, 0.599], ["O", 0.1328, 0.9375, 0.6281], ["Hf", 0.4709, 0.5366, 0.0453], ["N", 0.2178, 0.4617, 0.4062], ["O", 0.7591, 0.099, 0.4084], ["O", 0.5491, 0.5049, 0.397], ["O", 0.267, 0.2806, 0.9364], ["O", 0.7584, 0.8617, 0.3163], ["Hf", 0.5826, 0.7842, 0.2592], ["O", 0.9425, 0.3371, 0.8175], ["Al", 0.6434, 0.6733, 0.8724], ["N", 0.6148, 0.567, 0.7075], ["N", 0.7829, 0.7505, 0.9653], ["O", 0.0022, 0.0934, 0.8043], ["Hf", 0.2311, 0.0916, 0.5761], ["Hf", 0.9303, 0.6955, 0.8681], ["Hf", 0.835, 0.1679, 0.8242], ["O", 0.3324, 0.9514, 0.504], ["Al", 0.6974, 0.2749, 0.13], ["Al", 0.8436, 0.7259, 0.3481], ["O", 0.1053, 0.7557, 0.899], ["O", 0.7353, 0.0437, 0.6935], ["N", 0.7744, 0.273, 0.9744], ["O", 0.6779, 0.7879, 0.7536], ["O", 0.7046, 0.6407, 0.2589], ["Al", 0.1308, 0.1892, 0.8786], ["O", 0.0057, 0.7876, 0.3777], ["O", 0.9024, 0.7616, 0.1663], ["Hf", 0.7265, 0.9351, 0.4876], ["Al", 0.7383, 0.6693, 0.649], ["O", 0.5262, 0.9918, 0.8062], ["O", 0.2783, 0.8885, 0.7851], ["O", 0.1254, 0.7041, 0.5545], ["Al", 0.6776, 0.9396, 0.8015], ["Al", 0.466, 0.9676, 0.4169], ["O", 0.3504, 0.6888, 0.4661], ["Hf", 0.808, 0.9321, 0.0811], ["O", 0.1427, 0.1732, 0.4478], ["N", 0.9092, 0.5674, 0.3344], ["Hf", 0.9798, 0.8303, 0.5681], ["O", 0.7663, 0.0099, 0.9194], ["O", 0.6862, 0.3034, 0.2965], ["O", 0.946, 0.838, 0.7511], ["O", 0.238, 0.1912, 0.1892], ["Hf", 0.749, 0.4757, 0.3367], ["Hf", 0.3775, 0.9902, 0.9178], ["O", 0.8626, 0.5949, 0.7292], ["O", 0.4394, 0.4503, 0.8674], ["O", 0.8066, 0.4255, 0.1522], ["N", 0.1956, 0.6504, 0.2455], ["O", 0.9211, 0.9814, 0.5066], ["O", 0.0884, 0.4169, 0.1476], ["Hf", 0.0794, 0.6004, 0.3882], ["O", 0.0366, 0.4944, 0.5619], ["Hf", 0.5753, 0.4404, 0.5617], ["Al", 0.2007, 0.5263, 0.1304], ["N", 0.3515, 0.849, 0.0141], ["O", 0.9384, 0.9921, 0.2247], ["O", 0.4797, 0.6736, 0.8943], ["O", 0.5199, 0.0941, 0.3167], ["O", 0.498, 0.2337, 0.8266], ["Hf", 0.8008, 0.609, 0.0935], ["O", 0.0346, 0.2146, 0.0061], ["Al", 0.4519, 0.5653, 0.7522], ["Al", 0.0176, 0.853, 0.2346], ["O", 0.9414, 0.5507, 0.9842], ["Hf", 0.0756, 0.0824, 0.1293], ["N", 0.402, 0.4384, 0.6262], ["Hf", 0.3398, 0.3131, 0.7561], ["O", 0.1974, 0.054, 0.9503], ["N", 0.997, 0.2155, 0.2572], ["N", 0.654, 0.5447, 0.9816], ["O", 0.6179, 0.8967, 0.1222], ["Hf", 0.2879, 0.7218, 0.8887], ["O", 0.3354, 0.4348, 0.1683], ["O", 0.5653, 0.8368, 0.4327], ["Hf", 0.3717, 0.2644, 0.0793], ["O", 0.2751, 0.5887, 0.0064], ["O", 0.3896, 0.1751, 0.6194], ["O", 0.1582, 0.9161, 0.1967], ["N", 0.4529, 0.6588, 0.1959], ["Hf", 0.5718, 0.1495, 0.6733], ["O", 0.7653, 0.4625, 0.5239], ["N", 0.5441, 0.3438, 0.0715], ["Al", 0.6331, 0.188, 0.3881], ["O", 0.4225, 0.8976, 0.27], ["O", 0.7092, 0.2797, 0.7379], ["Hf", 0.3724, 0.5605, 0.3421], ["O", 0.7002, 0.1117, 0.1429], ["O", 0.9849, 0.9548, 0.0036], ["N", 0.316, 0.6568, 0.7111], ["Hf", 0.6254, 0.3641, 0.8972], ["O", 0.1886, 0.4143, 0.7397], ["O", 0.2025, 0.1759, 0.7364], ["Hf", 0.939, 0.1393, 0.4145], ["O", 0.9175, 0.2605, 0.5465]]}, "run_times": ["r²SCAN and HSE06 on the channel's crystal in our DFT code (8 atoms): 26 s on 16 vCPUs (Intel Xeon).", "melt, quench and vibrations of the glass with PET-MAD, 6 runs (107 atoms): 1,385 to 3,462 s each on 4 vCPUs (AMD EPYC, Intel Xeon).", "r²SCAN relaxation of the glass in our DFT code, 6 runs (107 atoms): 176 to 462 s each on 16 vCPUs (AMD EPYC, Intel Xeon).", "levels of the glass in our DFT code, once with HSE06 and twice with dielectric-dependent PBE0, 6 runs (107 atoms): 370 to 725 s each on 16 vCPUs (AMD EPYC, Intel Xeon).", "melt and quench of the insulator on the channel with PET-MAD, 10 runs (218 atoms): 1,037 to 1,689 s each on 16 vCPUs (AMD EPYC).", "r²SCAN relaxation of the stack in our DFT code, 10 runs (218 atoms): 164 to 442 s each on 16 vCPUs (Intel Xeon)."]}